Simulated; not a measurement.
{"formula": "BaF2", "space_group": "P-62m", "property": "orbital make-up of the electronic states", "method": {"name": "r²SCAN, with Löwdin's projections of the states", "program": "our DFT code", "known_error": "In our tests on 61 crystals, our DFT code and VASP agreed within 0.05 eV on a centre and 1 point on a share nine times in ten, but another choice of orbitals often changes a share by 10 to 60% of itself, and typically moves a centre by 0.1 eV, or by 0.3 for an early metal's d and 0.7 for a metal's p."}, "notes": ["Our DFT code projects the states on free atoms' orbitals, made orthogonal by Löwdin's method, and our own script averages over energy, so counts and shares are approximate.", "A shell's centre is the mean energy of the middle 80% of its filled states, over all its element's atoms, and its marks are the means around their 10% and 90% points. Its count includes its share of the bonds, so a formally empty shell has one too.", "What a shell has below the lowest energy that is counted, as in the 2s bands of N, O and F, is left out, so its count can be short.", "Energies are from the valence-band top, and states are counted down to −12 eV, or −17 for Ba 5p. A shell may have gaps between its marks, so its centre is a mean and needn't be a level. Weight in a distant band can pull a mark far out, and the centre too.", "The shares of the highest filled and the lowest empty state are means over any states that are degenerate with them. Those within 0.3 eV can differ, since a flatter band nearby can outweigh that state.", "The rest of the states lies in shells that aren't named, such as most elements' outer s, or in no orbital, as between the atoms. Most metals' empty p shells aren't projected on, so their neighbours' counts and shares take in part of that weight.", "The empty d shell of Ba is projected on for the shares, and not for the counts.", "The d shell of Ba is wide enough to take in part of the neighbours' states, so its weight in the filled states can be too high.", "These states are calculated without spin–orbit coupling, which would split Ba 5p.", "The remaining notes are on the crystal's structure and ground state.", "The gap of a halide in r²SCAN is typically 25 to 35% too narrow, by our tests."], "structure": {"cell": {"a": 6.813, "c": 3.976}, "sites": [["Ba", "1a", 0, 0, 0], ["Ba", "2d", "1/3", "2/3", 0.5], ["F", "3f", 0.4145, 0, 0], ["F", "3g", 0.7434, 0, 0.5]], "relaxed_in": "r²SCAN", "starting_structure": "a calculated one from the Open Quantum Materials Database"}, "values": {"filled_shells": {"Ba 5p": {"electrons_per_atom": 5.9, "centre_eV": -8.31, "lower_mark_eV": -8.8, "upper_mark_eV": -6.8}, "F 2p": {"electrons_per_atom": 5.8, "centre_eV": -0.74, "lower_mark_eV": -1.5, "upper_mark_eV": -0.2}}, "shares_within_0.3_eV_of_the_valence_band_top_percent": {"F 2p": 96, "Ba 5d": 1, "the rest": 4}, "shares_within_0.3_eV_of_the_conduction_band_bottom_percent": {"Ba 5d": 77, "F 2p": 2, "the rest": 22}, "shares_of_the_highest_filled_state_percent": {"F 2p": 97, "the rest": 3}, "shares_of_the_lowest_empty_state_percent": {"Ba 5d": 75, "F 2p": 1, "the rest": 24}}, "ground_state": {"method": "r²SCAN", "program": "our DFT code", "energy_above_hull_meV_per_atom": 24, "magnetic_order": "none"}, "notes_on_the_results": {"notes": ["The highest energy at which Ba 5p holds most of the states is −7.78 eV, and the next band begins 5.95 eV above that.", "The remaining notes are on the crystal's structure and ground state.", "The crystal lies 24 meV per atom above another structure of this formula, a measured one (COD 9009004) in space group Fm-3m."]}, "run_times": {"this_property": ["Our DFT code, r²SCAN single point with density of states, 2 runs (9 atoms, 175 k-points, 1,400-point k-mesh for the density of states): 7 to 24 s each on 16 vCPUs.", "Of these, the runs added for the analysis of the shells (methods run: r²SCAN) used 1.9 vCPU-minutes.", "Of these, the runs added for the analysis of the band edges (methods run: r²SCAN) used 6.4 vCPU-minutes.", "A calculation may also rest on runs that weren't added for it."]}}